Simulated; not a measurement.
{"formula": "Bi5O2S5", "space_group": "C2/m", "property": "optical response and colour of a metal", "method": {"name": "r²SCAN", "program": "dft", "known_error": "In our tests on 21 metals, its reflectance near 633 nm missed the measured one by 4 percentage points in the median, but by 19 to 28 in copper, TiN and AuAl₂, and in an earlier test by 38 in VN."}, "notes": ["The spectrum is that of independent particles, without local fields or spin–orbit coupling. The free electrons' damping isn't calculated, but taken as 0.1 eV. The transitions between bands are smeared by 0.1 eV, and their lifetimes, which would smooth peaks and dips, are left out.", "A reflectance is a flat surface's at normal incidence, and the colour is that of its mirror reflection in daylight. They and ε are means over polarisations. The film is free-standing and has that mean ε, and the sunlight is AM1.5G. The sphere is far smaller than the wavelength, and a value for a range is a mean over photon energy.", "The lowest plasmon is taken as the first energy at which ε₁ rises through zero with an ε₂ under 2, or under 5 if that zero is sharp. The strongest peak of energy loss can lie far higher. Over 8 eV ε₁ often grazes zero, so the plasmon can be many eV wide, and another zero could have counted. Its energy hasn't been tested against measurement."], "values": {"unscreened_plasma_energy_of_free_electrons_eV": 1.78, "least_unscreened_plasma_energy_over_polarisations_eV": 1.48, "polarisation_of_plasmon_and_onset": "in the direction in which the crystal conducts best", "lowest_plasmon_eV": 17.94, "interband_onset_eV": null, "reflectance_percent": {"450 nm": 44, "550 nm": 40, "633 nm": 37, "650 nm": 36}, "permittivity_at_633_nm": {"ε1": 15, "ε2": 5.9}, "interband_ε2": {"0.5 eV": 13, "0.75 eV": 10, "1 eV": 5.2, "1.25 eV": 4.3, "1.5 eV": 5.2, "2 eV": 6.3, "3 eV": 17, "5 eV": 8.8}, "colour_CIELAB": {"L*": 69, "a*": -1, "b*": -5, "C*": 5}, "sunlight_absorbed_by_an_opaque_piece_percent": 63, "daylight_through_a_10_nm_film_percent": 34, "width_of_hyperbolic_range_eV": 0.0, "absorption_of_a_small_sphere_in_water_um2_per_um3": {"400 to 700 nm": 5.9, "700 to 1350 nm": 3.3}, "mean_interband_ε2_from_800_to_2500_nm": 7.2}, "structure": {"cell": {"a": 12.919, "b": 3.981, "c": 11.308, "beta": 108.56}, "sites": [["Bi", "2a", 0, 0, 0], ["Bi", "4i", 0.1134, 0, 0.4062], ["Bi", "4i", 0.3567, 0, 0.1875], ["O", "4i", 0.0453, 0, 0.8041], ["S", "2d", 0, 0.5, 0.5], ["S", "4i", 0.2573, 0, 0.6422], ["S", "4i", 0.3387, 0, 0.9476]], "relaxed_in": "r²SCAN", "starting_structure": "a calculated one from the Alexandria database"}, "ground_state": {"method": "r²SCAN", "program": "dft", "energy_above_hull_meV_per_atom": 134, "magnetic_order": "none"}, "notes_on_the_results": {"notes": ["The free electrons' plasma energy is 1.78 eV (2.1 along b, 1.7 perpendicular to the ab plane and 1.5 along a). The plasmon is given for light polarised in the direction in which the crystal conducts best. That polarisation's ε₁ first rises through zero at 0.43 eV, but with an ε₂ of 23 that is too damped to count as a plasmon. The lowest zero that is sharp, or has little loss, is the plasmon at 17.94 eV.", "Up to 8 eV, the mean ε₂ of the transitions between bands has a local peak of 20 at 3.5 eV. For light polarised in the direction in which the crystal conducts best, the ε₂ of the transitions between bands is already over 1 at 0.3 eV, the lowest energy that is looked at, so no onset is given. A clear window, in which it stays under 1 just above the plasmon, is looked for only where the plasmon lies under 5 eV.", "At 633 nm, depending on the polarisation, the reflectance runs from 31 to 40%, a contrast of 9 points.", "Between 0.5 and 5 eV, a small sphere of it in water absorbs with its most prominent peak at 0.89 eV, where its cross-section for each volume is 5.4 μm² per μm³ and ε is 2.1 + 5.9i for the polarisation that absorbs most. By 5 eV that cross-section has risen further, to 65. The sphere's plasmon needs ε₁ near −3.5 and a small ε₂.", "From 3.43 eV to 4.85 eV, ε₁ is negative for one polarisation and positive for another, and that is the widest of several such stretches. But to count as hyperbolic it has to be larger in size than ε₂ in both, and no such range is 0.05 eV wide. Within that stretch it comes nearest at 3.95 eV, where ε is −4.6 + 18i at 9° from a and 3.9 + 15i nearly perpendicular to the ab plane."]}, "run_times": {"this_property": ["r²SCAN single point with independent-particle optics (12 atoms, 225 k-points, 78 empty bands): 17 min on 16 vCPUs (AMD EPYC)."]}}